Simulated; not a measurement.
{"formula": "Na2B2S7", "space_group": "C2/c", "property": "refractive index and optical absorption", "method": {"name": "r²SCAN by independent particles, moved to HSE06's gap, without excitons, local fields, phonons or spin–orbit coupling", "program": "dft", "known_error": "In our tests on 54 crystals with direct gaps over 1.2 eV, it missed the refractive index measured below the gap by 3% on average, while Abbe numbers were about a quarter too high, and absorption near the edge was often only half the measured."}, "notes": ["The onsets share the error of HSE06's gap. In our tests on 150 semiconductors to which it gave 1 to 4 eV, HSE06 missed the measured gap by 0.3 eV on average, and was up to about 1 eV too narrow in ionic ones.", "The remaining notes are on the crystal's structure and ground state.", "The gap in r²SCAN is typically 20 to 30% too narrow, by our tests."], "structure": {"cell": {"a": 14.122, "b": 6.433, "c": 11.287, "beta": 120.62}, "sites": [["Na", "8f", 0.1052, 0.2292, 0.0352], ["B", "8f", 0.1177, 0.2845, 0.351], ["S", "4e", 0, 0.4774, 0.25], ["S", "8f", 0.0813, 0.0112, 0.2729], ["S", "8f", 0.1296, 0.3097, 0.5262], ["S", "8f", 0.2399, 0.3834, 0.3389]], "relaxed_in": "r²SCAN", "starting_structure": "a guess, made by putting other elements into another crystal's structure, and relaxing or resizing it with learned potentials"}, "values": {"refractive_index_at_long_wavelengths": 2.15, "electronic_permittivity": 4.63, "refractive_index_at_589_nm": 2.23, "refractive_index_at_589_nm_by_polarisation": {"along b": 2.1, "at 15° from c": 2.11, "at 46° from a": 2.46}, "birefringence_at_long_wavelengths": 0.299, "birefringence_at_589_nm": 0.351, "abbe_number": 20, "onset_of_direct_absorption_at_1_per_μm_eV": 3.8, "onset_above_band_gap_eV": 0.28, "onset_of_direct_absorption_at_10_per_μm_eV": 4.22, "direct_absorption_at_589_nm_per_μm": 0, "efficiency_of_an_ideal_solar_cell_0.5_μm_thick_by_direct_absorption_percent": 0.3}, "ground_state": {"method": "r²SCAN", "program": "dft", "energy_above_hull_meV_per_atom": 1, "magnetic_order": "none"}, "notes_on_the_results": {"notes": ["Every transition is moved up by 0.84 eV, which makes the least direct gap 3.63 eV, as in HSE06. The band gap in HSE06 is 3.52 eV, and without phonons nothing is absorbed between the two.", "The transition across r²SCAN's least direct gap, at Γ, is forbidden or nearly so: its Kane energy 2|p|²/m is under 0.01 eV. The first transition at that point whose mean Kane energy is 1 eV or more lies 0.73 eV higher.", "Some polarisation reaches 1 per μm at 3.76 eV, and at 3.90 eV all of them do, a spread of 0.13 eV. The first polarisation lies along c and the last along b, 90° apart.", "Up to 11 eV, the mean ε₂, smoothed by 0.1 eV, has peaks of 3.3 at 4.7 eV, 6.4 at 6.6 eV and 7.9 at 7.8 eV."]}, "run_times": {"this_property": ["HSE06 single point with band energies (22 atoms, 24 k-points, bands at 8 k-points): 18 s on 16 vCPUs (AMD EPYC).", "r²SCAN single point with independent-particle optics (22 atoms, 48 k-points, 12-point k-mesh for the optics, 151 bands, k·p interpolation between the k-points): 3.1 min on 4 vCPUs (Intel Xeon).", "r²SCAN single point with independent-particle optics (22 atoms, 48 k-points, 1 k-point for the optics, 40 empty bands): 39 s on 4 vCPUs (Intel Xeon).", "Together these used 20 vCPU-minutes."]}}